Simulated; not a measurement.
{"material": "amorphous SiO₂/largely crystalline HfO₂ with an oxide layer of 75% Li and 25% Pb", "family": "dipole layers between amorphous silica and largely crystalline hafnia", "design": {"dopant": "Li", "codopant": "Pb", "share": 25}, "added_cations_1e14_per_cm2": {"Li": 5.44, "Pb": 1.81}, "method": "Learned potentials made this structure. NEP89 quenched the two films, and PET-MAD relaxed them, and then, with every mass set to 25 u, melted the middle of the stack at 5000 K, held it at 3200 K for 4.5 ps, cooled it to 1400 K in 9 ps and then to 100 K, and relaxed it. r²SCAN at 500 eV (PAW, Γ point, dipole correction) then relaxed it for up to 12 steps, towards 0.12 eV/Å. Atoms tagged 0 stayed where the potentials put them, and those tagged 2 moved as one body. The undoped stacks' and crystalline oxides' values were calculated beforehand in the DFT code, with the same PAW files. A threshold shift is the vacuum step of a blank, which is the same stack with a layer of HfO₂, less this stack's.", "check_against_measurements": "This method missed its check: for six elements, differences between mean shifts were 0.32 V off, where 0.25 was allowed and predicting no change gives 0.44. That supports a large change's direction, and not its size. The other quantities are unchecked. No measured shift was compared for Li. No measured shift was compared for Pb.", "limits": "There is no silicon channel, gate metal or fixed charge, and the layer was put at the interface by hand. The potentials have no explicit long-range electrostatics. PET-MAD's energies favour large dipoles more than r²SCAN's do, so it probably exaggerates differences between layers. The slab's free faces can set its gap. The melt's height is fixed by an assumed volume for each oxide, which the added thickness mostly repeats.", "note": "This is one small glass. Its step scatters from glass to glass by 0.6 to 1.2 V, depending on the layer, so only the mean of many is a prediction. A state's shares are as the DFT code divides it among the atoms, and another division would give other shares.", "zero_of_the_shifts": "The blank only adds HfO₂ to HfO₂, which should shift nothing, yet its vacuum step lies 0.26 ± 0.05 V from that of the stack with no layer, for an unknown cause. So the zero of these shifts is unsure by about that much, and those from the blank were mostly more negative than the measured ones.", "threshold_shift_of_all_cells_V": {"mean": -0.996, "standard_error": 0.079, "cells": 126, "mean_from_the_stack_with_no_layer": -0.726}, "r2SCAN": {"vacuum_step_hafnia_less_silica_eV": -1.345, "slab_gap_eV": 3.739, "highest_filled_state_shares": {"O": 0.93, "Si": 0.05, "Hf": 0.0, "Li": 0.03, "Pb": 0.0}, "lowest_empty_state_shares": {"O": 0.4, "Si": 0.0, "Hf": 0.6, "Li": 0.0, "Pb": 0.0}, "threshold_shift_V": -0.35, "largest_force_left_eV_per_angstrom": 0.104, "dopants": {"Li": {"effective_coordination_number": 2.91, "oxygen_bond_angstrom": 1.969, "share_of_its_oxygens_on_Si": 0.55, "share_of_its_oxygens_on_Hf": 0.5}, "Pb": {"effective_coordination_number": 4.61, "oxygen_bond_angstrom": 2.483, "share_of_its_oxygens_on_Si": 0.45, "share_of_its_oxygens_on_Hf": 0.55}}, "Si_O_Si_bridges": 45, "oxygens_on_one_Si": 7, "O_O_bonds": 0}, "structure_from_the_learned_potentials": {"cell_angstrom": [10.5, 10.5, 28.0], "elements": "O O O O O Si Si O O O O O O O Si O O Si O O O Si Si Si Si O O Si O O O Si O Si O O O O O O O Si O O O Si O Si O O Si Si O O Si O Si O O Si Si O O O Si O Si O O Si O Si O O O O Hf Hf O Hf Hf O O O O O O O O Hf O O Hf Hf O Hf O Hf Hf O O O Hf O Hf Hf O Hf O Hf O O O O Hf O Hf Hf O Hf O Hf O Hf O O O O O O O O O O O O O O O Hf Hf Hf O O Li O Li Pb O Pb Li Li O O Li Li O", "tags": "0001000011000001111000010111010011111001001001101011111011010011100111102112122122111112222121222111112112221121221212221112111222121122212121121111111111111", "positions_angstrom": [[8.595, 2.858, 5.234], [7.49, 2.323, 7.545], [4.572, 2.184, 7.829], [0.118, 4.246, 17.152], [8.938, 7.068, 8.486], [7.246, 3.088, 6.136], [4.482, 1.883, 6.24], [7.182, 4.684, 6.418], [7.584, 2.732, 11.713], [2.996, 1.29, 9.506], [0.291, 10.341, 7.899], [3.583, 8.041, 5.782], [9.866, 8.601, 6.193], [5.073, 6.066, 6.347], [10.054, 2.414, 5.837], [9.133, 3.12, 13.865], [10.086, 3.511, 11.474], [4.09, 2.538, 9.326], [5.086, 10.103, 9.601], [5.875, 2.416, 5.556], [7.478, 7.368, 6.384], [3.532, 6.531, 6.386], [8.811, 2.454, 8.467], [2.47, 9.281, 12.009], [6.568, 6.095, 6.921], [8.772, 3.798, 9.288], [9.536, 1.013, 12.214], [4.805, 5.05, 12.84], [2.935, 6.519, 7.907], [3.362, 3.967, 9.593], [10.207, 0.818, 5.499], [3.209, 9.513, 6.37], [5.574, 6.142, 11.918], [9.958, 9.945, 11.987], [7.641, 6.711, 13.36], [3.2, 5.185, 12.589], [8.971, 1.151, 9.364], [2.65, 5.409, 5.573], [6.499, 6.269, 8.542], [5.4, 2.468, 10.267], [4.184, 0.282, 5.995], [2.167, 3.931, 6.114], [2.526, 6.252, 10.218], [8.343, 9.506, 8.011], [10.048, 2.59, 7.447], [7.795, 6.615, 9.575], [5.273, 3.509, 12.659], [9.527, 10.202, 8.909], [8.75, 5.782, 10.624], [0.786, 3.398, 5.41], [2.226, 6.296, 11.787], [6.638, 7.344, 12.231], [9.851, 9.547, 10.34], [2.6, 9.4, 10.422], [9.827, 4.588, 10.261], [2.064, 4.099, 7.748], [3.55, 10.148, 9.352], [0.704, 5.978, 12.244], [1.741, 9.798, 5.775], [9.057, 2.546, 12.361], [8.673, 8.107, 7.217], [3.147, 9.31, 7.972], [0.676, 4.859, 9.442], [3.614, 10.121, 12.805], [5.202, 10.132, 13.128], [3.262, 2.797, 5.709], [2.335, 5.307, 8.819], [7.191, 7.69, 10.673], [5.879, 0.886, 12.34], [6.015, 2.382, 11.745], [5.38, 10.401, 14.704], [0.245, 10.005, 6.309], [3.941, 2.672, 22.699], [5.003, 1.454, 16.948], [7.803, 2.755, 18.813], [1.5, 2.671, 22.76], [8.888, 0.955, 18.518], [2.649, 4.42, 22.334], [9.149, 7.92, 20.745], [3.893, 5.785, 15.904], [0.06, 6.17, 21.235], [9.19, 9.676, 22.695], [7.64, 7.202, 16.581], [4.682, 7.343, 16.766], [2.626, 5.488, 17.702], [9.912, 5.923, 15.273], [7.766, 4.222, 16.471], [9.189, 2.675, 22.698], [6.748, 2.673, 22.752], [2.648, 0.92, 22.333], [6.429, 0.923, 20.934], [10.342, 6.202, 18.916], [7.895, 4.422, 22.326], [3.863, 4.354, 18.723], [1.499, 9.669, 22.758], [0.062, 2.672, 21.229], [9.152, 0.929, 20.742], [8.73, 7.712, 18.456], [0.861, 9.608, 17.496], [10.423, 9.788, 19.141], [2.4, 0.422, 17.482], [2.663, 7.732, 12.425], [2.648, 7.919, 22.335], [2.655, 2.718, 18.704], [7.996, 5.873, 15.212], [5.31, 6.173, 21.225], [6.425, 4.423, 20.935], [7.896, 7.922, 22.327], [5.929, 8.729, 12.682], [3.972, 1.025, 18.562], [3.901, 0.923, 20.748], [1.034, 9.882, 12.414], [6.749, 6.173, 22.751], [3.942, 9.675, 22.705], [3.945, 7.874, 18.549], [3.9, 7.926, 20.748], [0.792, 6.235, 16.895], [7.898, 0.923, 22.325], [1.177, 0.922, 20.944], [0.064, 9.67, 21.228], [2.308, 2.796, 15.755], [9.092, 4.395, 18.618], [4.757, 9.655, 18.986], [5.311, 2.672, 21.226], [10.346, 0.89, 16.995], [7.986, 9.61, 18.307], [5.195, 2.722, 19.118], [1.175, 4.423, 20.948], [1.501, 6.17, 22.766], [3.944, 6.173, 22.702], [10.173, 8.033, 16.962], [6.749, 9.673, 22.753], [5.15, 5.428, 14.398], [2.069, 6.235, 15.329], [9.146, 4.428, 20.743], [3.897, 4.426, 20.745], [9.19, 6.172, 22.706], [10.308, 2.588, 19.092], [1.177, 7.917, 20.946], [1.238, 2.468, 17.286], [5.31, 9.673, 21.229], [6.43, 2.822, 17.333], [5.046, 4.428, 17.06], [6.426, 7.924, 20.936], [9.628, 7.135, 12.634], [9.096, 8.921, 12.809], [6.288, 6.154, 17.721], [7.362, 9.83, 15.628], [7.756, 1.4, 16.689], [0.846, 4.355, 13.914], [8.743, 2.66, 15.564], [1.487, 2.817, 9.09], [2.11, 8.064, 17.865], [7.801, 5.962, 18.81], [3.893, 1.279, 15.417], [6.63, 9.46, 9.925], [4.908, 6.174, 19.159]]}, "structure_after_r2SCAN": {"cell_angstrom": [10.5, 10.5, 28.0], "elements": "O O O O O Si Si O O O O O O O Si O O Si O O O Si Si Si Si O O Si O O O Si O Si O O O O O O O Si O O O Si O Si O O Si Si O O Si O Si O O Si Si O O O Si O Si O O Si O Si O O O O Hf Hf O Hf Hf O O O O O O O O Hf O O Hf Hf O Hf O Hf Hf O O O Hf O Hf Hf O Hf O Hf O O O O Hf O Hf Hf O Hf O Hf O Hf O O O O O O O O O O O O O O O Hf Hf Hf O O Li O Li Pb O Pb Li Li O O Li Li O", "tags": "0001000011000001111000010111010011111001001001101011111011010011100111102112122122111112222121222111112112221121221212221112111222121122212121121111111111111", "positions_angstrom": [[8.595, 2.858, 5.234], [7.49, 2.323, 7.545], [4.572, 2.184, 7.829], [-0.118, 4.093, 16.841], [8.938, 7.068, 8.486], [7.246, 3.088, 6.136], [4.482, 1.883, 6.24], [7.182, 4.684, 6.418], [7.432, 2.678, 11.509], [2.824, 1.328, 9.373], [0.291, 10.341, 7.899], [3.583, 8.041, 5.782], [9.866, 8.601, 6.193], [5.073, 6.066, 6.347], [10.054, 2.414, 5.837], [8.723, 3.247, 13.743], [9.948, 3.514, 11.447], [3.974, 2.536, 9.279], [4.831, 10.09, 9.846], [5.875, 2.416, 5.556], [7.478, 7.368, 6.384], [3.532, 6.531, 6.386], [8.811, 2.454, 8.467], [2.274, 9.339, 11.958], [6.568, 6.095, 6.921], [8.761, 3.831, 9.234], [9.401, 1.073, 12.251], [4.774, 5.037, 12.7], [2.935, 6.519, 7.907], [3.371, 4.012, 9.581], [10.207, 0.818, 5.499], [3.209, 9.513, 6.37], [5.508, 6.071, 11.695], [9.799, 9.996, 12.014], [7.512, 6.714, 13.181], [3.16, 5.274, 12.63], [8.999, 1.164, 9.363], [2.65, 5.409, 5.573], [6.499, 6.269, 8.542], [5.219, 2.316, 10.258], [4.184, 0.282, 5.995], [2.167, 3.931, 6.114], [2.5, 6.263, 10.212], [8.343, 9.506, 8.011], [10.048, 2.59, 7.447], [7.785, 6.621, 9.548], [5.139, 3.469, 12.567], [9.527, 10.202, 8.909], [8.705, 5.79, 10.613], [0.786, 3.398, 5.41], [2.146, 6.336, 11.762], [6.508, 7.322, 12.064], [9.774, 9.571, 10.375], [2.265, 9.511, 10.368], [9.795, 4.615, 10.239], [2.064, 4.099, 7.748], [3.354, 10.175, 9.368], [0.618, 5.992, 12.152], [1.741, 9.798, 5.775], [8.846, 2.59, 12.28], [8.673, 8.107, 7.217], [3.147, 9.31, 7.972], [0.66, 4.84, 9.436], [3.451, 10.208, 12.679], [5.035, 10.053, 13.02], [3.262, 2.797, 5.709], [2.335, 5.307, 8.819], [7.153, 7.726, 10.58], [5.806, 0.869, 12.423], [5.879, 2.306, 11.695], [5.196, 10.077, 14.609], [0.245, 10.005, 6.309], [3.629, 2.482, 22.345], [4.652, 1.334, 16.595], [7.489, 2.545, 18.541], [1.188, 2.481, 22.405], [8.58, 0.772, 18.185], [2.337, 4.231, 21.98], [8.837, 7.73, 20.391], [3.677, 5.645, 15.556], [-0.251, 5.98, 20.881], [8.878, 9.486, 22.341], [7.369, 6.955, 16.274], [4.399, 7.193, 16.431], [2.398, 5.398, 17.387], [9.658, 5.79, 14.978], [7.558, 4.043, 16.318], [8.877, 2.485, 22.344], [6.436, 2.483, 22.398], [2.336, 0.73, 21.979], [6.117, 0.733, 20.58], [10.042, 6.03, 18.575], [7.583, 4.232, 21.972], [3.582, 4.178, 18.366], [1.188, 9.479, 22.404], [-0.25, 2.482, 20.875], [8.84, 0.739, 20.387], [8.435, 7.522, 18.14], [0.534, 9.462, 17.094], [10.174, 9.644, 18.778], [2.084, 0.274, 17.112], [2.542, 7.8, 12.364], [2.336, 7.729, 21.981], [2.358, 2.555, 18.364], [7.731, 5.621, 14.916], [4.999, 5.983, 20.871], [6.113, 4.233, 20.581], [7.584, 7.732, 21.973], [5.715, 8.67, 12.456], [3.659, 0.841, 18.197], [3.589, 0.733, 20.393], [0.862, 9.892, 12.505], [6.437, 5.983, 22.396], [3.63, 9.485, 22.35], [3.618, 7.678, 18.199], [3.588, 7.737, 20.394], [0.528, 6.111, 16.597], [7.586, 0.733, 21.97], [0.865, 0.732, 20.589], [-0.248, 9.48, 20.874], [2.02, 2.661, 15.437], [8.768, 4.209, 18.248], [4.419, 9.463, 18.629], [4.999, 2.482, 20.872], [10.021, 0.745, 16.611], [7.697, 9.417, 18.026], [4.897, 2.532, 18.774], [0.863, 4.233, 20.594], [1.19, 5.98, 22.412], [3.632, 5.983, 22.348], [9.858, 7.872, 16.637], [6.438, 9.483, 22.399], [5.237, 5.409, 14.235], [1.82, 6.069, 15.033], [8.834, 4.239, 20.388], [3.586, 4.237, 20.391], [8.878, 5.982, 22.352], [10.004, 2.396, 18.731], [0.865, 7.727, 20.592], [0.941, 2.29, 16.964], [4.998, 9.484, 20.875], [6.145, 2.619, 17.027], [4.767, 4.253, 16.699], [6.115, 7.734, 20.582], [9.502, 7.17, 12.724], [8.899, 9.009, 12.848], [6.016, 5.961, 17.409], [7.253, 9.529, 15.294], [7.448, 1.201, 16.391], [0.664, 4.27, 13.747], [8.522, 2.439, 15.364], [1.309, 2.792, 8.94], [1.792, 7.925, 17.49], [7.506, 5.789, 18.546], [3.449, 1.184, 15.147], [6.403, 9.433, 9.962], [4.624, 5.99, 18.813]]}, "run_times": ["melt and quench of 2 cells with the learned potential PET-MAD, 64 runs (157 atoms): 3,296 to 5,521 s each on 4 vCPUs (AMD EPYC, Intel Xeon).", "r²SCAN relaxation, 126 runs (157 atoms): 100 to 691 s each on 16 vCPUs (AMD EPYC, Intel Xeon).", "HSE06 single point, 4 runs (157 atoms): 333 to 671 s each on 16 vCPUs (AMD EPYC, Intel Xeon)."]}